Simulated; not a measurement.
{"formula": "Ca3AgBi2", "space_group": "Pnma", "property": "magnetic ground state among collinear orders", "method": {"name": "r²SCAN+rVV10", "program": "dft", "known_error": "On insulators without a U in our tests, it told rightly whether a magnet has a net moment or is an antiferromagnet in 124 of 135, missed measured ordered moments by 0.4 μB on average, and gave an order to 9 of 22 that really have none. Its competing phases and elements may have used any of our builds. Put on one zero, their energies agreed within 0.13 meV per atom in nine of ten, but about one magnetic run in fifty ended in another state."}, "notes": ["The moments are spins alone, and a site's is that within a sphere whose radius is about 0.4 of its atom's shortest bond.", "A label such as Ca1 counts that element's sites, in the structure's order.", "The values leave out spin–orbit coupling."], "caution": "Some of these results are doubtful; see the notes after them.", "structure": {"cell": {"a": 12.44, "b": 4.677, "c": 12.369}, "sites": [["Ca", "4c", 0.0548, 0.25, 0.1254], ["Ca", "4c", 0.2228, 0.25, 0.7934], ["Ca", "4c", 0.3684, 0.25, 0.0561], ["Ag", "4c", 0.132, 0.25, 0.365], ["Bi", "4c", 0.3171, 0.25, 0.4992], ["Bi", "4c", 0.4924, 0.25, 0.8166]], "relaxed_in": "r²SCAN+rVV10", "starting_structure": "a calculated one from the Alexandria database"}, "values": {"magnetic_order": "antiferromagnetic", "kind_of_order_is_decided_in_this_method": true, "net_moment_μB_per_formula_unit": 0.0, "site_moments_μB": {"Ca1": [0.04, -0.04], "Ca2": [0.06, -0.06]}, "list_of_orders": [{"order": "the ground state's order", "energy_meV_per_magnetic_atom": -9.7}, {"order": "parallel spins", "energy_meV_per_magnetic_atom": 0}, {"order": "no moments", "energy_meV_per_magnetic_atom": 43}]}, "ground_state": {"method": "r²SCAN+rVV10", "program": "dft", "energy_above_hull_meV_per_atom": 74}, "notes_on_the_results": {"notes": ["By their coarse meshes of k-points, the list's energies can be several meV off.", "Spins are parallel out to 4.18 Å, and opposed in all of the Ca1–Ca2 pairs at 4.29 Å and in all at 4.61 Å.", "This is the lowest state found from eight collinear starts. The list's distances and energies, per magnetic atom, are from rougher runs with fewer k-points, on the structure relaxed from parallel spins. With the full k-points, and relaxed only where that promised a gain, this state lies 9.7 meV per magnetic atom below parallel spins. Relaxing this order promised next to no gain, so its structure is the one to which the parallel start relaxed. Most of the moment lies outside the spheres of the atoms that count as magnetic, so these energies aren't couplings between those atoms' spins. The atoms that count as magnetic here are 2/3 of the Ca.", "The ground state's band edges weren't searched for again with spin–orbit coupling, so its gap with that may be too wide.", "In r²SCAN+rVV10, a gap as narrow as this crystal's is often half the real one, or less."]}}